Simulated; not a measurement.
{"case": "H as an interstitial at the interface of TiGe₂(010) on Ge(001)", "method": "The results below are calculated by density functional theory, and not measured. Each follows the name of its functional. The learned potential PET-MAD relaxed 334 starting structures. From its lowest, the roomiest holes and displacements of the best, r²SCAN in our DFT code (PAW, 500 eV, Gaussian smearing of 0.1 eV) relaxed 32 to 0.02 eV/Å on a shifted 3×3 k-mesh, and gave the listed sites' values on 5×5. The slab has a dipole correction. Its two ends are held, at the distance that PET-MAD's relaxation or else the clean cell gave, unless r²SCAN's stress across it was over 0.3 GPa and so reset that. HSE06, also in our DFT code, ran on the whole cell at r²SCAN's structures. Its value is its difference from r²SCAN on 2×2, added to r²SCAN's. Taking that on 2×2 with another shift instead moves the energies and shifts that are given by up to 0.02 eV. For 5 of HSE06's sites our DFT code warned that a state with a gap or unpaired electrons might lie lower, which wasn't pursued. Band edges are the bulk crystal's in the same functional, placed in the cell by the potential at its atoms. A site has spin only where a moment is given. Nothing has spin–orbit coupling.", "check_against_measurements": "This method failed its check against measurements: r²SCAN missed 14 segregation and partition energies at silicides and germanides by 0.46 eV (root mean square), against 0.28 eV for guessing zero, though nearly all of those rest on one study each and about half weren't at equilibrium. Its shifts at the lowest site missed 22 measured changes in the effective barrier, mostly at unknown densities of dopant, by 0.26 eV, against 0.29 eV for guessing no change, and had the right sign for only 11 of the 15 that were 0.1 eV or more. No measurement tested the segregation energy from the semiconductor's interior, which site is lowest, the barriers themselves, or any value in HSE06 or at the lower density.", "numerical_checks": "In 24 cases at contacts, r²SCAN single points in VASP came within 0.08 eV of our DFT code's for one segregation energy each and any shift, and a finer k-mesh moved those by up to 0.04 eV. A longer search found no lower site for that energy but for a form of Se in Si that only a dense sheet can take. A slab thinner by a fifth moved four dopants' energies at one contact by up to 0.07 eV from the semiconductor's interior and 0.13 eV from the metal's.", "limits": "This is one ordered interface at 0 K, with one dopant atom in each cell. It has no steps, dislocations, vacancies, clusters or second phases, which can dominate a real sample, and nothing tests whether so much of the dopant would dissolve.", "interface": "Calculated figures here are r²SCAN's, unless another method is named. TiGe₂ (C54, space group Fddd, with a = 8.62, b = 5.04 and c = 8.75 Å before straining) is laid with its (010) face on Ge(001), and its [1 0 0] direction along the semiconductor's [3 1 0]. The semiconductor has r²SCAN's own lattice, and the contact is strained to fit it, by +4.1% along that direction and +2.6% across it. That leaves it under a mean tension of 5.4 GPa, which a relaxed film lacks. That stress lowers a dopant's energy inside the contact by about 0.17 eV for each 5 Å³ that it adds, and does the opposite for one that shrinks the crystal. This orientation was picked because it fits a small cell, and needn't be the one in which a real film grows. The Ge ends in a plane of 5 Ge, with 1 bond between those atoms. The next plane has 2 Ge and 1 Ti, and the one over it 3 Ge and 2 Ti. At the interface, 3 Ge and 1 Ti lie off the contact's own sites, and are counted with it. The bonds from the semiconductor to the contact, up to 1.2 times the sum of the covalent radii, are 10 Ge–Ti of 2.63 to 3.35 Å and 5 Ge–Ge of 2.53 to 2.79 Å. The slab has 30 Å of the semiconductor under 16 Å of the contact. The contact's far face is held on the strained crystal's sites, and is covered by 2 hydrogen atoms, since it turned magnetic when bare. The clean slab is calculated without spin, though r²SCAN would give that face moments of up to 0.3 μB an atom. Hydrogen closes every bond of the semiconductor's far face. The learned potential PET-MAD searched over where each crystal ends and how the two lie, with single atoms of Ti and Ge added or removed, and r²SCAN relaxed 10 of its lowest structures. The lowest of those was taken. Short anneals with that potential then found no lower arrangement of the same atoms. The search may have missed a lower structure, and kept only abrupt ones, so any mixing or further reaction of the two crystals is left out. The structure wasn't compared with a measured one.", "definitions": "The segregation energy is that of the cell with H on the lowest site found at the interface, less that with it on the lowest found in one side's interior, both as an interstitial. It is negative where the dopant prefers the interface, which reaches from about 2.6 Å under the boundary to 3.3 Å over it. The boundary is the height at which Ge, below, meets TiGe₂. The energies in sites count from that lowest site at the interface. Every cell is neutral and has one dopant, so in an interior too the dopants form a sheet. Its carriers can pass to the other side, 1 to 2 nm away, so that reference isn't a bulk crystal's at a set Fermi level. The shift is the doped cell's barrier for electrons less the clean cell's, from the electrostatic potential at the deep atoms of each side, so that it includes any band bending in the first 1 to 2 nm. The barrier for holes changes by as much the other way. A barrier lies between the Fermi level and a band edge of bulk Ge, and is negative where the Fermi level is in that band. H was also tried in place of Ge or Ti, with DFT only where the potential put that near the lowest. Sites that replace different atoms are compared at the chemical potentials that the crystals Ge and TiGe₂ set.", "warnings": ["In r²SCAN the fit leaves TiGe₂ under a mean tension of 5.4 GPa, which can move a misfitting dopant's energy there by tenths of an eV from a relaxed film's.", "There is no value at a lower density, so how far the results are from a lone dopant's is untested.", "Some of these results are doubtful; see the notes after them."], "dopant_density_in_1e14_per_cm2": 1.24, "segregation_energy_eV": {"from the interior of Ge": {"r2SCAN": -1.6, "HSE06": -1.71}, "from the interior of TiGe₂": {"r2SCAN": -0.39, "HSE06": -0.41}}, "electron_barrier_shift_eV": {"r2SCAN": 0.01, "HSE06": 0.02}, "lowest_site_at_the_interface": {"relaxed_in": "r2SCAN", "place": "the interface", "sort": "as an interstitial", "height_over_the_boundary_A": 1.1, "neighbours": "2 Ti at 1.85 to 1.89 Å"}, "partition_energy_eV": {"inside TiGe₂ less inside Ge": {"r2SCAN": -1.21, "HSE06": -1.3}}, "barriers_eV": {"r2SCAN": {"clean": {"for electrons": 0.32, "for holes": 0.03}, "doped": {"for electrons": 0.33, "for holes": 0.02}}, "HSE06": {"clean": {"for electrons": 0.59, "for holes": 0.16}, "doped": {"for electrons": 0.61, "for holes": 0.14}}}, "over_all_sorts_of_site_in_r2SCAN": {"lowest_sort": {"at the interface": "in place of Ge", "inside Ge": "as an interstitial", "inside TiGe₂": "as an interstitial"}, "segregation_energy_eV": {"from the interior of Ge": -1.76, "from the interior of TiGe₂": -0.55}, "electron_barrier_shift_eV": 0.01}, "sites": [{"relaxed_in": "r2SCAN", "place": "the interior of Ge", "sort": "as an interstitial", "height_over_the_boundary_A": -15.4, "neighbours": "2 Ge at 1.67 Å", "counts_as_the_interface": false, "energy_eV": {"r2SCAN": 1.6, "HSE06": 1.71}, "raises_the_upper_ends_levels_against_the_lowers_by_eV": {"r2SCAN": 0.56}}, {"relaxed_in": "r2SCAN", "place": "the interface", "sort": "as an interstitial", "height_over_the_boundary_A": 1.0, "neighbours": "1 Ge at 1.71 Å and 1 Ti at 1.91 Å", "counts_as_the_interface": true, "energy_eV": {"r2SCAN": 0.12}, "electron_barrier_shift_eV": {"r2SCAN": -0.01}}, {"relaxed_in": "r2SCAN", "place": "the first atomic layer of TiGe₂", "sort": "in place of Ge", "height_over_the_boundary_A": 1.0, "neighbours": "3 Ti at 1.86 to 2.03 Å", "replaces_atom": 151, "moved_off_that_site_A": 1.1, "counts_as_the_interface": true, "energy_eV": {"r2SCAN": -0.16, "HSE06": -0.28}, "electron_barrier_shift_eV": {"r2SCAN": 0.01, "HSE06": 0.01}}, {"relaxed_in": "r2SCAN", "place": "the interface", "sort": "as an interstitial", "height_over_the_boundary_A": 1.1, "neighbours": "1 Ge at 1.76 Å and 1 Ti at 1.82 Å", "counts_as_the_interface": true, "energy_eV": {"r2SCAN": 0.07, "HSE06": 0.06}, "electron_barrier_shift_eV": {"r2SCAN": -0.01, "HSE06": 0.0}}, {"relaxed_in": "r2SCAN", "place": "the interface", "sort": "as an interstitial", "height_over_the_boundary_A": 1.1, "neighbours": "2 Ti at 1.85 to 1.89 Å", "counts_as_the_interface": true, "energy_eV": {"r2SCAN": 0.0, "HSE06": 0.0}, "electron_barrier_shift_eV": {"r2SCAN": 0.01, "HSE06": 0.02}}, {"relaxed_in": "r2SCAN", "place": "the interface", "sort": "as an interstitial", "height_over_the_boundary_A": 2.3, "neighbours": "2 Ti at 1.84 to 1.92 Å and 1 Ge at 1.88 Å", "counts_as_the_interface": true, "energy_eV": {"r2SCAN": 0.1}, "electron_barrier_shift_eV": {"r2SCAN": 0.0}}, {"relaxed_in": "r2SCAN", "place": "the interior of TiGe₂", "sort": "as an interstitial", "height_over_the_boundary_A": 6.4, "neighbours": "2 Ti at 1.85 to 1.89 Å", "counts_as_the_interface": false, "energy_eV": {"r2SCAN": 0.4}}, {"relaxed_in": "r2SCAN", "place": "the interior of TiGe₂", "sort": "as an interstitial", "height_over_the_boundary_A": 11.4, "neighbours": "2 Ti at 1.85 to 1.89 Å", "counts_as_the_interface": false, "energy_eV": {"r2SCAN": 0.39, "HSE06": 0.41}}], "change_in_an_electrons_potential_energy": {"about": "In r²SCAN, with the dopant on that lowest site: the median over the other atoms in slices of 4 Å, against the deep atoms of Ge.", "height_over_the_boundary_A": [-30, -26, -22, -18, -14, -10, -6, -2, 2, 6, 10, 14, 16], "eV": [0.0, 0.0, 0.0, 0.0, 0.0, 0.0, 0.0, 0.02, -0.02, -0.02, -0.01, -0.01, -0.01]}, "structures": {"about": "Cartesian positions in Å, both relaxed in r²SCAN. The doped one has the lowest site at the interface, and began from PET-MAD's relaxed structure. Atoms count from 1.", "cell": [[4.013, 8.0261, 0.0], [-8.0261, 4.013, 0.0], [0.0, 0.0, 62.6344]], "boundary_z": 38.1, "held_atoms": [1, 2, 8, 9, 15, 16, 22, 23, 29, 30, 36, 37, 38, 39, 40, 41, 42, 43, 44, 45, 169, 172, 173, 174, 175, 176, 193, 196, 197, 198, 199, 200, 201, 202], "clean": ["Ge -4.317 3.997 7.883", "Ge -3.966 6.003 9.213", "Ge -1.964 1.995 10.626", "Ge -2.014 4.001 12.040", "Ge 4.006 8.014 13.456", "Ge -0.001 1.995 14.873", "Ge -2.007 10.021 16.292", "Ge -4.317 8.010 7.883", "Ge -3.966 10.017 9.213", "Ge -1.964 6.008 10.626", "Ge -2.014 8.014 12.040", "Ge -0.007 4.001 13.456", "Ge -0.001 6.008 14.874", "Ge -6.020 6.008 16.291", "Ge 3.709 8.010 7.883", "Ge 0.047 1.990 9.213", "Ge -1.964 10.021 10.626", "Ge -6.027 4.001 12.040", "Ge -0.007 8.014 13.456", "Ge -0.001 10.021 14.874", "Ge 2.006 6.008 16.291", "Ge -0.304 3.997 7.883", "Ge 0.047 6.003 9.213", "Ge -5.977 6.008 10.626", "Ge 1.999 4.001 12.040", "Ge -4.020 4.001 13.456", "Ge -4.014 6.008 14.874", "Ge -2.007 1.995 16.292", "Ge -0.304 8.010 7.883", "Ge -3.966 1.990 9.213", "Ge 2.049 6.008 10.626", "Ge 1.999 8.014 12.040", "Ge -4.020 8.014 13.456", "Ge -4.014 10.021 14.874", "Ge -2.007 6.008 16.291", "H -5.823 3.997 7.619", "H -3.665 3.997 6.500", "H -3.666 8.010 6.500", "H -5.823 8.010 7.619", "H 2.203 8.009 7.619", "H -7.678 3.997 6.500", "H 0.348 3.996 6.500", "H -1.811 3.996 7.618", "H -1.810 8.010 7.618", "H 0.349 8.010 6.500", "Ge -6.020 4.001 17.710", "Ge 0.000 8.014 19.128", "Ge 0.000 10.021 20.545", "Ge 2.007 6.007 21.965", "Ge 2.007 8.015 23.382", "Ge -4.010 8.015 24.800", "Ge -4.016 10.021 26.219", "Ge -2.008 6.006 27.638", "Ge -2.018 8.019 29.048", "Ge 0.001 4.002 30.498", "Ge -6.020 8.014 17.710", "Ge -4.013 4.002 19.128", "Ge -4.013 6.008 20.547", "Ge -2.007 1.995 21.964", "Ge -2.006 4.001 23.383", "Ge -4.014 12.027 24.801", "Ge 0.003 1.993 26.221", "Ge -2.008 10.024 27.632", "Ge -6.008 4.004 29.050", "Ge -0.017 8.014 30.459", "Ge 2.006 8.014 17.710", "Ge -4.014 8.014 19.128", "Ge -4.013 10.020 20.546", "Ge -2.005 6.008 21.965", "Ge -2.003 8.015 23.383", "Ge 0.000 4.000 24.803", "Ge 0.001 6.005 26.223", "Ge -6.013 6.011 27.638", "Ge -6.019 8.008 29.071", "Ge -4.001 3.992 30.476", "Ge -2.007 4.001 17.709", "Ge -4.013 12.027 19.128", "Ge 0.000 1.995 20.546", "Ge -2.005 10.020 21.964", "Ge -6.020 4.000 23.383", "Ge 0.003 8.013 24.804", "Ge 0.003 10.022 26.220", "Ge 2.006 6.001 27.644", "Ge 2.003 8.010 29.054", "Ge -4.011 8.012 30.490", "Ge -2.007 8.014 17.710", "Ge 0.000 4.001 19.128", "Ge 0.001 6.008 20.546", "Ge -6.020 6.007 21.965", "Ge -6.019 8.014 23.384", "Ge -4.013 4.001 24.800", "Ge -4.011 6.009 26.216", "Ge -2.003 1.994 27.640", "Ge -1.997 4.001 29.061", "Ge -4.005 12.033 30.455", "Ge -0.012 6.030 31.899", "Ge -6.019 6.008 33.293", "Ge 2.021 4.071 34.597", "Ge -4.032 3.972 36.150", "Ge -4.679 6.112 37.391", "Ge -0.001 10.005 31.891", "Ge 2.011 6.103 33.287", "Ge 2.022 8.025 34.861", "Ge -4.071 8.090 36.052", "Ge -3.947 9.937 37.687", "Ge -3.998 5.991 31.902", "Ge -2.025 1.942 33.332", "Ge -1.991 3.926 34.753", "Ge -7.962 3.998 36.287", "Ge 0.751 2.034 37.564", "Ge -4.007 10.044 31.882", "Ge -2.000 5.974 33.351", "Ge -2.002 8.006 34.742", "Ge 0.090 3.965 36.077", "Ge -0.496 5.888 37.532", "Ge -0.013 1.975 31.902", "Ge -2.004 10.008 33.308", "Ge -6.051 3.995 34.725", "Ge -0.050 8.008 36.244", "Ge -0.344 10.064 37.753", "Ti -0.014 3.881 39.415", "Ti -3.162 2.598 40.757", "Ge -3.361 7.160 39.473", "Ge -5.125 4.193 39.696", "Ge -3.938 11.233 40.814", "Ge -6.399 6.238 40.622", "Ti 1.880 7.693 42.160", "Ti -1.082 6.689 43.173", "Ge -5.523 3.022 42.038", "Ge -2.810 8.366 42.038", "Ge -5.832 7.307 43.230", "Ge -4.474 9.988 43.286", "Ti -0.130 3.659 44.441", "Ge -3.470 6.980 44.469", "Ge -4.815 4.372 44.485", "Ti -2.197 9.710 39.639", "Ti -5.111 8.637 40.775", "Ge 2.001 8.142 39.625", "Ge 1.743 5.841 38.697", "Ge -1.727 5.338 40.879", "Ge -0.437 8.145 40.802", "Ti -4.151 5.683 41.913", "Ti -7.201 4.676 43.215", "Ge 0.620 5.046 41.954", "Ge -0.767 2.286 41.853", "Ge 0.185 9.393 43.241", "Ge -2.478 3.963 43.213", "Ti -2.136 9.692 44.517", "Ge -1.471 0.998 44.505", "Ge 1.209 6.349 44.527", "Ge -1.886 2.265 38.481", "Ti -2.751 4.735 38.621", "Ti -3.149 2.679 45.737", "Ge -3.812 11.367 45.736", "Ge -6.510 6.018 45.738", "Ti 1.873 7.686 46.969", "Ti -1.136 6.676 48.206", "Ge -5.481 3.017 46.973", "Ge -2.818 8.325 46.977", "Ge -5.819 7.342 48.217", "Ge -4.470 10.018 48.205", "Ti -0.133 3.666 49.464", "Ti -3.140 2.665 50.707", "Ge -3.474 6.982 49.465", "Ge -4.813 4.366 49.461", "Ge -3.784 11.350 50.739", "Ge -6.511 6.014 50.738", "Ti 1.876 7.683 51.925", "Ti -1.133 6.675 53.171", "Ge -5.412 3.094 51.994", "Ge -2.873 8.256 52.000", "Ge -5.812 7.353 53.171", "Ge -4.481 10.014 53.172", "Ti -0.128 3.669 54.413", "Ge -3.476 7.004 54.413", "Ge -4.807 4.343 54.413", "Ti -5.145 8.658 45.739", "Ge -1.781 5.321 45.715", "Ge -0.474 8.031 45.747", "Ti -4.140 5.678 46.951", "Ti -7.155 4.675 48.215", "Ge 0.546 5.006 46.987", "Ge -0.812 2.326 46.987", "Ge 0.191 9.363 48.213", "Ge -2.468 4.010 48.212", "Ti -2.142 9.683 49.463", "Ti -5.145 8.686 50.708", "Ge -1.475 0.959 49.459", "Ge 1.210 6.379 49.458", "Ge -1.776 5.330 50.738", "Ge -0.495 8.020 50.738", "Ti -4.143 5.674 51.929", "Ti -7.153 4.669 53.171", "Ge 0.606 5.098 51.992", "Ge -0.866 2.237 51.996", "Ge 0.208 9.360 53.171", "Ge -2.475 3.995 53.172", "Ti -2.135 9.689 54.413", "Ge -1.470 0.984 54.413", "Ge 1.213 6.350 54.413", "H -0.134 3.675 56.134", "H -2.142 9.676 56.134"], "doped": ["Ge -4.317 3.997 7.825", "Ge -3.966 6.003 9.155", "Ge -1.963 1.988 10.568", "Ge -2.014 3.994 11.982", "Ge 4.005 8.005 13.399", "Ge -0.001 1.985 14.817", "Ge -2.008 10.010 16.235", "Ge -4.317 8.010 7.825", "Ge -3.966 10.017 9.155", "Ge -1.964 6.001 10.568", "Ge -2.014 8.007 11.982", "Ge -0.007 3.992 13.399", "Ge -0.001 5.998 14.817", "Ge -6.021 5.997 16.235", "Ge 3.709 8.010 7.824", "Ge 0.047 1.990 9.154", "Ge -1.964 10.014 10.568", "Ge -6.027 3.994 11.982", "Ge -0.007 8.006 13.399", "Ge -0.001 10.011 14.817", "Ge 2.005 5.996 16.235", "Ge -0.304 3.997 7.824", "Ge 0.047 6.003 9.154", "Ge -5.977 6.001 10.568", "Ge 1.999 3.994 11.982", "Ge -4.020 3.992 13.399", "Ge -4.014 5.998 14.817", "Ge -2.008 1.983 16.235", "Ge -0.304 8.010 7.824", "Ge -3.966 1.990 9.155", "Ge 2.049 6.001 10.568", "Ge 1.999 8.007 11.982", "Ge -4.021 8.005 13.399", "Ge -4.014 10.011 14.817", "Ge -2.008 5.997 16.235", "H -5.823 3.997 7.560", "H -3.665 3.997 6.442", "H -3.666 8.010 6.442", "H -5.823 8.010 7.561", "H 2.203 8.009 7.561", "H -7.678 3.997 6.442", "H 0.348 3.996 6.442", "H -1.811 3.996 7.560", "H -1.810 8.010 7.559", "H 0.349 8.010 6.442", "Ge -6.021 3.989 17.654", "Ge -0.001 8.001 19.072", "Ge -0.001 10.007 20.490", "Ge 2.006 5.991 21.910", "Ge 2.005 7.998 23.328", "Ge -4.012 7.998 24.745", "Ge -4.018 10.002 26.165", "Ge -2.010 5.986 27.586", "Ge -2.019 7.998 28.996", "Ge -0.002 3.983 30.447", "Ge -6.021 8.002 17.654", "Ge -4.014 3.988 19.072", "Ge -4.014 5.993 20.492", "Ge -2.008 1.979 21.909", "Ge -2.007 3.985 23.329", "Ge -4.015 12.009 24.747", "Ge 0.002 1.974 26.168", "Ge -2.010 10.003 27.578", "Ge -6.008 3.984 28.995", "Ge -0.018 7.993 30.410", "Ge 2.005 8.002 17.654", "Ge -4.014 8.000 19.072", "Ge -4.014 10.006 20.491", "Ge -2.007 5.992 21.910", "Ge -2.005 7.998 23.329", "Ge -0.001 3.982 24.749", "Ge -0.001 5.986 26.169", "Ge -6.015 5.992 27.584", "Ge -6.023 7.989 29.019", "Ge -4.004 3.965 30.425", "Ge -2.008 3.990 17.653", "Ge -4.014 12.013 19.072", "Ge -0.001 1.980 20.491", "Ge -2.006 10.005 21.909", "Ge -6.021 3.984 23.328", "Ge 0.001 7.995 24.750", "Ge 0.002 10.003 26.167", "Ge 2.004 5.982 27.591", "Ge 2.001 7.990 29.003", "Ge -4.013 7.989 30.435", "Ge -2.008 8.002 17.654", "Ge -0.001 3.988 19.072", "Ge -0.001 5.993 20.491", "Ge -6.021 5.992 21.910", "Ge -6.021 7.997 23.329", "Ge -4.015 3.983 24.747", "Ge -4.012 5.991 26.163", "Ge -2.004 1.973 27.587", "Ge -1.999 3.978 29.009", "Ge -4.003 12.012 30.401", "Ge -0.015 6.010 31.852", "Ge -6.018 5.981 33.237", "Ge 2.028 4.048 34.531", "Ge -4.028 3.926 36.093", "Ge -4.699 6.042 37.349", "Ge -0.005 9.980 31.849", "Ge 2.018 6.082 33.228", "Ge 2.018 7.998 34.804", "Ge -4.098 8.063 36.035", "Ge -3.952 9.924 37.668", "Ge -4.000 5.966 31.844", "Ge -2.021 1.922 33.283", "Ge -1.991 3.910 34.698", "Ge -7.972 3.973 36.238", "Ge 0.699 2.026 37.498", "Ge -4.002 10.021 31.826", "Ge -2.009 5.956 33.300", "Ge -2.023 7.974 34.714", "Ge 0.104 3.941 36.001", "Ge -0.442 5.842 37.492", "Ge -0.013 1.954 31.847", "Ge -2.010 9.979 33.269", "Ge -6.055 3.973 34.676", "Ge -0.047 7.963 36.189", "Ge -0.338 10.015 37.664", "Ti 0.121 3.857 39.471", "Ti -3.123 2.633 40.774", "Ge -3.313 7.210 39.459", "Ge -5.068 4.190 39.661", "Ge -3.950 11.213 40.778", "Ge -6.463 6.055 40.755", "Ti 1.888 7.710 42.151", "Ti -1.079 6.694 43.159", "Ge -5.514 3.035 42.015", "Ge -2.823 8.372 42.008", "Ge -5.803 7.310 43.245", "Ge -4.475 10.009 43.287", "Ti -0.120 3.671 44.449", "Ge -3.451 6.989 44.471", "Ge -4.820 4.368 44.486", "Ti -2.166 9.743 39.595", "Ti -5.178 8.570 40.702", "Ge 2.032 8.294 39.641", "Ge 1.749 6.020 38.709", "Ge -1.679 5.338 40.868", "Ge -0.426 8.174 40.788", "Ti -4.122 5.703 41.886", "Ti -7.210 4.647 43.231", "Ge 0.630 5.035 41.969", "Ge -0.782 2.305 41.928", "Ge 0.179 9.403 43.232", "Ge -2.473 3.996 43.225", "Ti -2.135 9.696 44.511", "Ge -1.482 1.002 44.514", "Ge 1.203 6.361 44.529", "Ge -1.892 2.382 38.447", "Ti -2.725 4.842 38.611", "Ti -3.151 2.685 45.738", "Ge -3.810 11.373 45.736", "Ge -6.509 6.019 45.736", "Ti 1.873 7.688 46.971", "Ti -1.135 6.681 48.203", "Ge -5.482 3.019 46.973", "Ge -2.819 8.332 46.976", "Ge -5.814 7.345 48.218", "Ge -4.473 10.017 48.206", "Ti -0.133 3.667 49.462", "Ti -3.140 2.667 50.706", "Ge -3.472 6.983 49.465", "Ge -4.815 4.368 49.461", "Ge -3.783 11.352 50.739", "Ge -6.512 6.018 50.738", "Ti 1.876 7.683 51.925", "Ti -1.133 6.675 53.171", "Ge -5.412 3.094 51.996", "Ge -2.872 8.256 51.998", "Ge -5.812 7.353 53.171", "Ge -4.481 10.014 53.172", "Ti -0.128 3.669 54.413", "Ge -3.476 7.004 54.413", "Ge -4.807 4.343 54.413", "Ti -5.142 8.665 45.732", "Ge -1.777 5.324 45.723", "Ge -0.474 8.042 45.747", "Ti -4.137 5.682 46.945", "Ti -7.156 4.675 48.215", "Ge 0.551 5.008 46.986", "Ge -0.810 2.334 46.989", "Ge 0.192 9.369 48.212", "Ge -2.471 4.012 48.212", "Ti -2.141 9.686 49.461", "Ti -5.144 8.689 50.706", "Ge -1.475 0.959 49.458", "Ge 1.210 6.384 49.458", "Ge -1.775 5.330 50.739", "Ge -0.494 8.024 50.738", "Ti -4.142 5.674 51.929", "Ti -7.153 4.669 53.171", "Ge 0.607 5.098 51.990", "Ge -0.866 2.237 51.997", "Ge 0.208 9.360 53.171", "Ge -2.475 3.995 53.172", "Ti -2.135 9.689 54.413", "Ge -1.470 0.984 54.413", "Ge 1.213 6.350 54.413", "H -0.134 3.675 56.134", "H -2.142 9.676 56.134", "H -6.028 7.860 39.219"]}, "notes_on_the_results": {"warnings": ["At the interface r²SCAN puts H 0.16 eV lower in place of Ge, so the main values aren't those of its lowest site.", "In r²SCAN the Fermi level of the clean and doped cells lies at or past a band edge of Ge. Carriers then limit the shift, which depends on the method's gap and the slab's thickness."]}, "run_times": ["r²SCAN relaxation in our DFT code, 33 runs (202 to 203 atoms): 551 to 1,358 s each on 32 vCPUs (AMD EPYC).", "search of the dopant's sites with the learned potential PET-MAD (202 atoms): 1,064 s on 16 vCPUs (AMD EPYC).", "r²SCAN single point in our DFT code, 14 runs (2 to 203 atoms): 5 to 420 s each on 16 vCPUs (AMD EPYC).", "run in our DFT code that needed a larger machine, 4 runs (203 atoms): 532 to 1,916 s each on 60 vCPUs (Intel Xeon).", "r²SCAN relaxation in our DFT code, 2 runs (203 atoms): 1,374 to 1,575 s each on 60 vCPUs (AMD EPYC).", "r²SCAN single point in our DFT code, 9 runs (202 to 203 atoms): 321 to 396 s each on 32 vCPUs (AMD EPYC).", "run in our DFT code that needed a larger machine (203 atoms): 1,612 s on 32 vCPUs (AMD EPYC).", "r²SCAN single point in our DFT code (203 atoms): 1,052 s on 60 vCPUs (Intel Xeon).", "HSE06 single point in our DFT code, 12 runs (202 to 203 atoms): 506 to 1,160 s each on 60 vCPUs (AMD EPYC, Intel Xeon).", "HSE06 single point in our DFT code (2 atoms): 7 s on 16 vCPUs (AMD EPYC).", "r²SCAN band edges of a bulk crystal in our DFT code, 2 runs (2 atoms): 6 to 7 s each on 16 vCPUs (AMD EPYC).", "HSE06 band edges of a bulk crystal in our DFT code (2 atoms): 9 s on 16 vCPUs (AMD EPYC)."]}